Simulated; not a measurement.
{"what": "The passage of one Cs atom through monolayer 1T-TiS₂ with two S vacancies, one in each face and as close as they can be.", "series": ["Metals through monolayer 1T-TiS₂ with two S vacancies, one in each face and as close as they can be (the metal changes)", "Cs through openings in monolayer 1T-TiS₂ (the opening changes)", "Cs through sheets with two chalcogen vacancies, one in each face and as close as they can be (the sheet changes)"], "method": "Plane-wave PAW DFT in our DFT code, with a smooth cutoff about 360 eV, Gaussian smearing of 0.05 eV, a dipole correction and a search for lower electronic states at each minimum and top. Structures, and every value that names no other method, are from r²SCAN+rVV10 on a shifted 2×2 k-mesh, at its own lattice constant. The values of HSE06+rVV10, rev-vdW-DF2, RPBE are single points at those structures, and not their own minima or saddles. HSE06's rVV10 has our DFT code's own fitted damping. RPBE has no dispersion. Each value under energies includes the change that r²SCAN+rVV10 gave on a shifted 4×4 k-mesh. The periodic cell is neutral, with one guest, and the sheet free-standing, with no substrate, metal film or field. Energies are static, with no zero-point or thermal terms, and with collinear spin and no spin–orbit coupling.", "search": "The learned potential PET-MAD-S 1.6 proposed the structures: it dropped the atom on up to ten spots of each face (or of one, where they're alike) and put it at 16 random places in the sheet, all within 3.2 Å of the defect's middle, and relaxed 15 ways through, of which 2 had their minima relaxed in DFT. The minima and tops given here were then relaxed in r²SCAN+rVV10, with every atom free and the cell fixed, the tops by a climbing elastic band. The atom was also dropped into the widest channel in r²SCAN+rVV10 itself. The path is the lowest over all those hops, which may be joined through copies by symmetry. Hops that looked far lower than the highest weren't climbed. No path was tried on which the atom stays behind in place of one of the sheet's, so a lower route may exist.", "lab_check": "The barriers are unchecked, as we found no measured one for a metal's passage through a known opening. Against related measurements, mostly on supported sheets or bulk crystals, r²SCAN+rVV10 missed two of our marks. Taking a top under the free atom's energy plus 0.3 eV as passable, it gave 4 of 5 reported outcomes (3 of them inferred with DFT's help), but not the only one that was blocked, Au at bilayer silica. For K on graphene it gave a binding 46% (0.46 eV) stronger, and a height just over 7% lower, than those on graphite, against marks of 25% and 7%. It met our marks on 6 bond lengths in graphene's holes (1.2% off on average; 4 are EXAFS fits of N-doped carbon powders) and on adatoms' sites and magnetism (5 of 6 right, but not Co's site).", "known_errors": "The search can miss a lower path or minimum. A second one, with other random starts and twice the effort, moved 5 of 58 random cases' barriers by over 0.1 eV: one down by 0.4 eV (53%), and four up by 8 to 14%. Another learned potential led DFT to a barrier over 0.1 eV lower in 2 of 27 (by 4 to 5%), and to such a deeper minimum in 1 of 28 (by 7% of its binding). Cells about twice as large moved 10 barriers by 0.05 eV on average (1.5% of their mean, but 45% of the smallest), and their binding energies by up to 7%, though the cases that depend most on the k-mesh weren't among them. In 4 cases VASP, on the same structures, differed by up to 0.02 eV in the barrier (at most 8%) and up to 0.13 eV in the binding energy (29% of that one).", "definitions": "A minimum counts if the guest has pulled none of the sheet's atoms from its place and lies within 4.0 Å of the defect's axis, or else only where no other was found. A landing is the lowest such one that an atom dropped from that side relaxed into, which can lie within the sheet, or at which the proposed paths stopped at over 1.9 Å from the middle on that side, if the way from there has the same top. A barrier is the path's top over that landing, so it leaves out the energy to get away again afterwards. The binding energy is the free atom's and the empty sheet's, less that of the deepest minimum that counts, which needn't lie on the path. A height is over the sheet's middle plane, as that lies about the atom. The solid metal is bcc Cs.", "empty_sheet": {"cell": "Ti16S30", "unstrained_lattice_constant_A": 3.411, "faces_are_alike": true, "widest_straight_channel_radius_to_the_nuclei_A": 2.22, "cell_moment_muB": {"r²SCAN+rVV10": 4.0, "HSE06+rVV10": 4.0, "rev-vdW-DF2": 3.29, "RPBE": 3.78}, "work_function_of_the_upper_face_eV": 5.61, "about": "This is the lowest form that was found from starts near the plain cut. One whose atoms have hopped to other sites could be lower.", "largest_move_as_the_opening_relaxed_A": 0.51}, "free_atom_moment_muB": {"r²SCAN+rVV10": 1.0, "HSE06+rVV10": 1.0, "rev-vdW-DF2": 1.0, "RPBE": 1.0}, "outcome": "In r²SCAN+rVV10 the cell's moment is 5 μB at the upper landing and 3 at the top, so the barrier assumes that the spin changes freely on the way.", "energies": {"barrier_from_above_eV": {"r²SCAN+rVV10": 3.5, "HSE06+rVV10": 3.55, "rev-vdW-DF2": 3.1, "RPBE": 3.36}, "binding_energy_eV": {"r²SCAN+rVV10": 3.47, "HSE06+rVV10": 3.56, "rev-vdW-DF2": 3.14, "RPBE": 2.69}, "top_over_the_free_atom_eV": {"r²SCAN+rVV10": 0.03, "HSE06+rVV10": -0.01, "rev-vdW-DF2": -0.04, "RPBE": 0.67}, "deepest_minimum_over_the_solid_metal_eV": {"r²SCAN+rVV10": -2.69}, "top_over_the_solid_metal_eV": {"r²SCAN+rVV10": 0.81}, "deepest_minimum_over_an_adatom_on_the_perfect_sheet_eV": {"r²SCAN+rVV10": 0.18, "HSE06+rVV10": -0.16, "rev-vdW-DF2": 0.26, "RPBE": 0.33}, "top_over_an_adatom_on_the_perfect_sheet_eV": {"r²SCAN+rVV10": 3.67, "HSE06+rVV10": 3.39, "rev-vdW-DF2": 3.36, "RPBE": 3.69}}, "agreement": {"barrier_from_above": "The 4 functionals span 0.45 eV (13% of r²SCAN+rVV10's value), and agree on the sign.", "binding_energy": "The 4 functionals span 0.87 eV (25% of r²SCAN+rVV10's value), and agree on the sign.", "top_over_the_free_atom": "The 4 functionals span 0.71 eV, and differ in sign."}, "rates": {"about": "log₁₀ of the passages a second of an atom at the upper landing, by Arrhenius's law with an assumed, and not calculated, attempt frequency of 10¹³ per second. It leaves out getting away on the far side, and the atom's leaving by easier ways.", "at_100_C": {"r²SCAN+rVV10": -34.3, "HSE06+rVV10": -34.9, "rev-vdW-DF2": -28.9, "RPBE": -32.4, "spread_in_decades": 6.1}, "at_400_C": {"r²SCAN+rVV10": -13.2, "HSE06+rVV10": -13.6, "rev-vdW-DF2": -10.2, "RPBE": -12.2, "spread_in_decades": 3.4}}, "landing_from_above": {"height_A": 3.23, "nearest_neighbours_A": {"S": [3.7, 3.71], "Ti": [4.07, 4.12, 4.12]}, "guest_hirshfeld_moment_muB": 0.01, "guest_bader_charge_e": 0.89, "largest_move_of_a_sheet_atom_A": 0.12, "cell_moment_muB": {"r²SCAN+rVV10": 4.99, "HSE06+rVV10": 1.0, "rev-vdW-DF2": 3.75, "RPBE": 4.26}, "about_the_moments": "On so coarse a k-mesh a hybrid can give a sheet with little or no gap a false moment.", "work_function_of_the_upper_face_eV": 4.33}, "top_of_the_path": {"height_A": -0.12, "nearest_neighbours_A": {"S": [3.32, 3.33, 3.37, 3.4, 3.54, 3.55], "Ti": [3.49, 3.5, 3.65, 3.67]}, "guest_hirshfeld_moment_muB": 0.01, "guest_bader_charge_e": 0.79, "sheet_bonds_opened": ["S–Ti from 2.30 to 4.73 Å", "S–Ti from 2.30 to 4.73 Å"], "sheet_bonds_made": ["S–Ti from 3.79 to 2.28 Å", "S–Ti from 3.79 to 2.27 Å"], "largest_move_of_a_sheet_atom_A": 2.06, "cell_moment_muB": {"r²SCAN+rVV10": 3.0, "HSE06+rVV10": 3.0, "rev-vdW-DF2": 2.18, "RPBE": 2.83}, "work_function_of_the_upper_face_eV": 5.3, "energy_of_bending_the_sheet_alone_eV": 3.36}, "path": {"about": "From above to below, in r²SCAN+rVV10, without the finer mesh. Energies count from the landing from above, and the images' include the smearing's entropy.", "steps": [{"minimum_eV": 0.0, "height_A": 3.23, "nearest_neighbours_A": {"S": [3.7, 3.71], "Ti": [4.07, 4.12, 4.12]}}, {"hop": "climbed", "top_eV": 3.52, "images_height_A": [3.23, 3.06, 3.05, 2.3, -0.12, -1.91, -3.04, -3.24, -3.23], "images_eV": [0.0, 1.25, 2.72, 2.94, 3.52, 3.07, 2.67, 1.18, 0.0], "images_cell_moment_muB": [5.0, 5.0, 5.0, 5.0, 5.0, 5.0, 5.0, 5.0, 5.0]}, {"minimum_eV": 0.0, "height_A": -3.23, "nearest_neighbours_A": {"S": [3.7, 3.71], "Ti": [4.07, 4.12, 4.12]}}], "crosses_this_far_from_the_axis_A": 0.0, "higher_paths_tops_eV": [3.6]}, "structures": {"about": "Cartesian positions in Å, from r²SCAN+rVV10, of the guest and of 24 of the sheet's atoms about its way.", "cell": [[13.645, 0.0, 0.0], [-6.822, 11.817, 0.0], [0.0, 0.0, 17.0]], "empty": ["Ti -1.10 1.92 0.00", "Ti -2.64 4.57 0.00", "S -0.89 3.58 1.48", "S -2.65 2.56 -1.48", "Ti 2.64 -4.57 0.00", "Ti 1.10 -1.92 0.00", "S 2.65 -2.56 1.48", "S 0.89 -3.58 -1.48", "Ti 2.85 1.65 -0.14", "S 4.23 0.52 1.38", "S 2.38 -0.47 -1.25", "Ti 0.89 4.48 -0.01", "S 2.57 3.41 1.38", "S 0.79 2.30 -1.25", "Ti 4.32 -1.47 -0.01", "S 4.38 2.52 -1.50", "S -4.38 -2.52 1.50", "Ti -4.32 1.47 0.01", "S -2.38 0.47 1.25", "S -4.23 -0.52 -1.38", "Ti -0.89 -4.48 0.01", "Ti -2.85 -1.65 0.14", "S -0.79 -2.30 1.25", "S -2.57 -3.41 -1.38"], "landing_from_above": ["Cs 0.96 0.54 3.17", "Ti -1.12 1.93 -0.10", "Ti -2.65 4.57 0.03", "S -0.88 3.52 1.47", "S -2.70 2.60 -1.51", "Ti 2.63 -4.58 0.03", "Ti 1.12 -1.93 -0.11", "S 2.61 -2.52 1.46", "S 0.90 -3.64 -1.51", "Ti 2.86 1.65 -0.25", "S 4.18 0.53 1.36", "S 2.41 -0.47 -1.32", "Ti 0.88 4.50 -0.02", "S 2.55 3.36 1.36", "S 0.79 2.31 -1.31", "Ti 4.34 -1.49 -0.03", "S 4.43 2.56 -1.53", "S -4.37 -2.53 1.52", "Ti -4.34 1.48 0.02", "S -2.34 0.48 1.23", "S -4.24 -0.52 -1.36", "Ti -0.89 -4.50 0.01", "Ti -2.86 -1.65 0.15", "S -0.75 -2.26 1.22", "S -2.57 -3.41 -1.36"], "top_of_the_path": ["Cs 0.00 -0.01 -0.01", "Ti -2.29 2.35 1.63", "Ti -2.48 4.63 0.03", "S -0.56 3.76 1.62", "S -2.41 2.26 -0.65", "Ti 2.43 -4.65 -0.03", "Ti 2.30 -2.35 -1.60", "S 2.45 -2.27 0.66", "S 0.57 -3.75 -1.60", "Ti 2.92 1.78 -0.72", "S 4.06 0.58 1.02", "S 2.85 -0.21 -2.09", "Ti 0.95 4.35 -0.26", "S 2.57 3.28 1.11", "S 1.00 2.63 -1.77", "Ti 4.49 -1.25 -0.34", "S 4.63 2.70 -1.74", "S -4.64 -2.69 1.74", "Ti -4.44 1.28 0.32", "S -2.85 0.20 2.10", "S -4.05 -0.58 -1.03", "Ti -0.96 -4.35 0.27", "Ti -2.92 -1.78 0.73", "S -1.00 -2.63 1.77", "S -2.58 -3.28 -1.10"]}, "run_times": ["relaxation with r²SCAN+rVV10 in our DFT code (3 atoms): 6 s on 8 vCPUs (AMD EPYC).", "starting structures, relaxed by the learned potential PET-MAD-S 1.6 (46 atoms): 52 s on 4 vCPUs (AMD EPYC).", "r²SCAN+rVV10 relaxations in our DFT code, with searches for lower electronic states, 19 runs (46 to 47 atoms): 158 to 874 s each on 16 vCPUs (AMD EPYC, Intel Xeon).", "a search for resting places and paths, by the learned potential PET-MAD-S 1.6 (47 atoms): 675 s on 8 vCPUs (AMD EPYC).", "r²SCAN+rVV10 climbing elastic band in our DFT code, with a search for lower electronic states at its top, 2 runs (47 atoms): 800 to 1,065 s each on 16 vCPUs (Intel Xeon).", "single points in our DFT code, with searches for lower electronic states, by r²SCAN+rVV10, rev-vdW-DF2, RPBE, 4 runs (1 to 47 atoms): 37 to 1,446 s each on 16 vCPUs (AMD EPYC, Intel Xeon).", "HSE06+rVV10 single point in our DFT code, started from r²SCAN+rVV10's, with searches for lower electronic states, 3 runs (1 to 47 atoms): 17 to 84 s each on one H100.", "single points in our DFT code, with searches for lower electronic states, by r²SCAN+rVV10 (46 atoms): 579 s on 16 vCPUs (Intel Xeon).", "HSE06+rVV10 single point in our DFT code, started from r²SCAN+rVV10's, with searches for lower electronic states (46 atoms): 56 s on one H200.", "r²SCAN+rVV10 relaxation of the solid metal in our DFT code (1 atoms): 20 s on 8 vCPUs (AMD EPYC)."]}